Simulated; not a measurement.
{"formula": "MgGeF6", "space_group": "R-3", "property": "Seebeck coefficient against doping and temperature", "of": {"carriers": "holes"}, "method": {"name": "Boltzmann equation at a constant relaxation time, on HSE06's bands with spin–orbit coupling, as our own script fitted them to its levels and r²SCAN's", "program": "The DFT code and BoltzTraP2 26.3.1", "known_error": "In our only tests with gaps over 1 eV in r²SCAN, on three oxides and TiCoSb, whose gaps reach 2.2 eV, it fell short of all 14 measured coefficients, typically by a third."}, "notes": ["BoltzTraP2 interpolated the bands from 128 k-points that symmetry leaves distinct, and misses further points near the edges by about 1 meV.", "Each mass is that of one parabolic band with as many holes and the same conductivity or Seebeck coefficient.", "The values without an axis are for grains of all orientations side by side.", "While one sign of carrier conducts, the coefficient depends on how the relaxation time changes with energy, and not on its length. The second set of values has scattering in proportion to the density of states, which in doped crystals missed measurements by more, nearly always falling short, and sometimes had the wrong sign.", "Doping only moves the Fermi level in the static crystal's bands, which is crude at 10²¹ per cm³. Phonon drag and polarons are left out, and whether the crystal can be so doped or so heated isn't calculated.", "The remaining notes are on the crystal's structure and ground state.", "The gap of a halide in r²SCAN is typically 25 to 35% too narrow, by our tests."], "caution": "Some of these results are doubtful; see the notes after them.", "values": {"net_doping_per_cm3": [1e+18, 1e+19, 1e+20, 1e+21], "seebeck_coefficient_microvolt_per_K": {"300 K": [869, 670, 472, 276], "600 K": [919, 721, 522, 324], "900 K": [944, 746, 548, 349]}, "seebeck_coefficient_with_scattering_by_density_of_states_microvolt_per_K": {"300 K": [808, 610, 413, 222], "600 K": [901, 702, 504, 308], "900 K": [941, 744, 545, 348]}, "seebeck_coefficient_by_axis_microvolt_per_K": {"a": {"300 K": [887, 689, 491, 294], "600 K": [928, 730, 532, 332], "900 K": [951, 753, 554, 355]}, "c": {"300 K": [847, 649, 450, 255], "600 K": [905, 706, 508, 310], "900 K": [934, 736, 538, 339]}}, "conductivity_over_relaxation_time_1e18_per_ohm_m_s": {"300 K": [0.0022, 0.022, 0.22, 2.2], "600 K": [0.0017, 0.017, 0.16, 1.6], "900 K": [0.0013, 0.013, 0.13, 1.3]}, "conductivity_over_relaxation_time_by_axis_1e18_per_ohm_m_s": {"a": {"300 K": [0.0018, 0.018, 0.18, 1.8], "600 K": [0.0015, 0.015, 0.15, 1.5], "900 K": [0.0012, 0.012, 0.12, 1.2]}, "c": {"300 K": [0.003, 0.03, 0.3, 2.9], "600 K": [0.002, 0.02, 0.2, 1.9], "900 K": [0.0015, 0.015, 0.15, 1.4]}}, "fermi_level_below_the_valence_band_top_eV": {"300 K": [-0.2, -0.14, -0.08, -0.01], "600 K": [-0.45, -0.33, -0.21, -0.09], "900 K": [-0.72, -0.54, -0.36, -0.18]}, "conductivity_mass_in_electron_masses": {"300 K": [13, 13, 13, 13], "600 K": [17, 17, 17, 17], "900 K": [22, 22, 22, 22]}, "seebeck_mass_in_electron_masses": {"300 K": [18, 18, 18, 18], "600 K": [13, 13, 13, 13], "900 K": [11, 11, 11, 11]}, "highest_power_factor_over_relaxation_time_1e10_W_per_m_K2_s": {"300 K": 17, "600 K": 17, "900 K": 16}, "doping_at_that_power_factor_per_cm3": {"300 K": 1e+21, "600 K": 1e+21, "900 K": 1e+21}, "seebeck_coefficient_at_that_power_factor_microvolt_per_K": {"300 K": 276, "600 K": 324, "900 K": 349}, "gap_of_these_bands_eV": 8.72}, "structure": {"cell": {"a": 5.01, "c": 13.119}, "sites": [["Mg", "3a", 0, 0, 0], ["Ge", "3b", 0, 0, 0.5], ["F", "18f", 0.0183, 0.4027, 0.2458]], "relaxed_in": "r²SCAN", "starting_structure": "a calculated one, made by putting other elements into a structure from the Materials Project or the Crystallography Open Database and relaxing it with the learned potential PET-OMat"}, "ground_state": {"method": "r²SCAN", "program": "dft", "energy_above_hull_meV_per_atom": 0, "magnetic_order": "none"}, "notes_on_the_results": {"notes": ["The holes are so heavy that they may hop rather than move in bands, which the calculation assumes.", "The bands are r²SCAN's, corrected by a fit to HSE06's own levels at 59 k-points. Near the edges the fit misses a point that is left out of it by about 2 meV, on average.", "The bands have a gap of 8.72 eV, against a gap of 7.19 eV in r²SCAN with spin–orbit coupling.", "Within 0.3 eV of their top, the valence bands have maxima at Γ (one valley), at Γ (one valley, 0.03 eV lower) and at a point near k = (0.4, 0.18, 0.44) (2 valleys, 0.22 eV lower). Here k is in the reciprocal axes of the conventional cell. Valleys with a barrier of under 15 meV between them count as one.", "The highest power factor is sought among the dopings of 10¹⁷ to 10²¹ per cm³ that give the coefficient the carriers' own sign, and leave the Fermi level within 0.5 eV of the gap. At 300, 600 and 900 K it is still rising at one of those limits."]}, "run_times": {"this_property": ["r²SCAN+SOC single point with band energies, 3 runs (8 atoms, 98 k-points): from 8 s (bands at 24 k-points) to 11 s (bands at 55 k-points) on 16 vCPUs (Intel Xeon), summing to 29 s.", "r²SCAN+SOC single point with band energies, 2 runs (8 atoms, 98 k-points): 11 s (bands at 14 k-points) and 16 s (bands at 3 k-points) on 4 vCPUs (Intel Xeon).", "Gaussian-process model of a hybrid's correction to the bands, 3 runs: 1 to 2 s each on 4 vCPUs (AMD EPYC), summing to 4 s.", "HSE06+SOC single point with band energies, 2 runs (8 atoms, 4×4×4 k-mesh, light settings): 57 s (bands at 20 k-points) and 82 s (bands at 25 k-points) on 16 vCPUs (Intel Xeon).", "BoltzTraP2, band interpolation and Boltzmann transport (8 atoms, 10 bands, 128 irreducible k-points): 9 s on 4 vCPUs (AMD EPYC).", "BoltzTraP2, band interpolation and search for valleys (8 atoms, 10 bands, 128 irreducible k-points): 4 s on 4 vCPUs (AMD EPYC).", "Together these used 48 vCPU-minutes."]}}